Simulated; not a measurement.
{"formula": "Ca3GeN3", "space_group": "R-3", "property": "surface energy and band edges", "of": {"face": "(1 0 -1 1)", "termination": "Ca, with N at 0.18 Å beneath it as cut"}, "method": {"name": "r²SCAN on a slab, with HSE06 for the band edges that are marked so", "program": "dft", "known_error": "In our tests on ten faces, ionisation energies were on average 0.4 eV off in HSE06 and 0.8 in r²SCAN, and up to 1.1 and 1.7 too low (MgO), and seven faces' affinities 0.3 and 0.4 eV off on average, and up to 0.9 and 1.2; the surface energy is untested."}, "notes": ["The band edges are the crystal's own, and leave out the face's states in the gap.", "The cut breaks 16.0 Ca–N (2.40 to 2.50 Å) bonds per nm², for the two new faces together.", "The slab is bare and stoichiometric. A learned potential (PET-OMat) chose its cut and starting positions, from which r²SCAN relaxed it, with its middle held. A reconstruction may have been missed."], "caution": "Some of these results are doubtful; see the notes after them.", "structure": {"cell": {"a": 9.176, "c": 9.289}, "sites": [["Ca", "18f", 0.047, 0.2783, 0.1755], ["Ge", "6c", 0, 0, 0.3695], ["N", "18f", 0.0426, 0.2143, 0.6951]], "relaxed_in": "r²SCAN", "starting_structure": "a calculated one from the Open Quantum Materials Database", "slab": {"atoms": 42, "thickness_A": 18.1, "surface_cell": {"a": 6.14, "b": 6.14, "gamma": 96.8}}}, "values": {"surface_energy_J_per_m2": 1.18, "ionisation_energy_eV": 2.64, "electron_affinity_eV": 1.85, "ionisation_energy_hse06_eV": 2.83, "electron_affinity_hse06_eV": 1.58, "gap_at_face_eV": 0.67, "filled_surface_states_above_valence_top_eV": 0.12, "tensile_surface_stress_averaged_over_directions_N_per_m": 0.6, "outer_atoms_move_out_from_slab_middle_A": {"Ca": -0.15}}, "ground_state": {"method": "r²SCAN", "program": "dft", "energy_above_hull_meV_per_atom": 0, "magnetic_order": "none"}, "notes_on_the_results": {"notes": ["Those differ slightly, which adds to the error of any difference between the runs, and can by itself fail a check.", "The remaining notes are on the crystal's structure and ground state.", "At its size, the gap in r²SCAN is typically 20 to 40% too narrow, by our tests, and can be under half the real one."]}, "run_times": {"this_property": ["The learned potential PET-OMat, first guess at the structure, which DFT may not use (14 atoms): 9 s on 4 vCPUs (Intel Xeon).", "The learned potential PET-OMat, screening and relaxations of candidate slabs, 4 runs (at most 128 atoms): from 66 s (1 face) to 6.5 min (14 faces) on 16 vCPUs, summing to 11 min.", "r²SCAN relaxation in a fixed cell, 8 runs (cell with vacuum): from 24 s (28 atoms, 16 k-points, 6 steps) to 74 s (70 atoms, 24 k-points, 4 steps) on 16 vCPUs (AMD EPYC), summing to 5.5 min.", "r²SCAN single point, 9 runs: from 16 s (28 atoms, 25 k-points, cell with vacuum) to 2.2 min (70 atoms, 54 k-points, cell with vacuum) on 16 vCPUs (AMD EPYC), summing to 6.8 min.", "r²SCAN single point, 2 runs: 20 s (28 atoms, 9 k-points, cell with vacuum) and 26 s (14 atoms, 150 k-points) on 4 vCPUs (AMD EPYC).", "HSE06 single point with band energies (14 atoms, 81 k-points, bands at 2 k-points): 28 s on 16 vCPUs (AMD EPYC).", "r²SCAN single point with band energies, 2 runs (14 atoms, bands at 1 k-point): 9 s (81 k-points) and 11 s (100 k-points) on 4 vCPUs (AMD EPYC).", "r²SCAN single point with band energies (42 atoms, 25 k-points, bands at 20 k-points, cell with vacuum): 43 s on 16 vCPUs (AMD EPYC).", "HSE06 single point, 2 runs (cell with vacuum): 44 s (28 atoms, 9 k-points) and 2.4 min (42 atoms, 12 k-points) on 16 vCPUs (AMD EPYC).", "r²SCAN single point (84 atoms, 36 k-points, cell with vacuum): 2.5 min on 16 vCPUs (AMD EPYC).", "HSE06 single point (56 atoms, 9 k-points, cell with vacuum): 28 min on 16 vCPUs (AMD EPYC).", "Together these used 15 vCPU-hours.", "These runs were for 3 cuts of its faces together."]}}